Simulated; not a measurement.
{"formula": "V3Ga", "space_group": "P4/mmm", "property": "optical response and colour of a metal", "method": {"name": "r²SCAN", "program": "dft", "known_error": "In our tests on 21 metals, its reflectance near 633 nm missed the measured one by 4 percentage points in the median, but by 19 to 28 in copper, TiN and AuAl₂, and in an earlier test by 38 in VN."}, "notes": ["The spectrum is that of independent particles, without local fields or spin–orbit coupling. The free electrons' damping isn't calculated, but taken as 0.1 eV. The transitions between bands are smeared by 0.1 eV, and their lifetimes, which would smooth peaks and dips, are left out.", "A reflectance is a flat surface's at normal incidence, and the colour is that of its mirror reflection in daylight. They and ε are means over polarisations. The film is free-standing and has that mean ε, and the sunlight is AM1.5G. The sphere is far smaller than the wavelength, and a value for a range is a mean over photon energy. The dip is the lowest clear local minimum from 390 to 750 nm, and its place is only rough.", "These are the figures of the magnetic order that is given, and can change much with that order. The plasma energy and colour can be far off if the moments are false.", "The lowest plasmon is taken as the first energy at which ε₁ rises through zero with an ε₂ under 2, or under 5 if that zero is sharp. The strongest peak of energy loss can lie far higher. Over 8 eV ε₁ often grazes zero, so the plasmon can be many eV wide, and another zero could have counted. Its energy hasn't been tested against measurement.", "The remaining notes are on the crystal's structure and ground state.", "r²SCAN can give a metal moments that are too large, or that the real one lacks, and can choose the wrong order."], "caution": "The crystal's structure or ground state is in some doubt; see the notes after the results.", "values": {"unscreened_plasma_energy_of_free_electrons_eV": 2.59, "least_unscreened_plasma_energy_over_polarisations_eV": 2.29, "polarisation_of_plasmon_and_onset": "along c", "lowest_plasmon_eV": 18.66, "interband_onset_eV": null, "reflectance_percent": {"450 nm": 55, "550 nm": 57, "633 nm": 58, "650 nm": 59}, "permittivity_at_633_nm": {"ε1": 3.1, "ε2": 29}, "dip_in_reflectance": {"wavelength_nm": 480, "reflectance_percent": 54}, "interband_ε2": {"0.5 eV": 53, "0.75 eV": 41, "1 eV": 35, "1.25 eV": 33, "1.5 eV": 32, "2 eV": 28, "3 eV": 19, "5 eV": 8.5}, "colour_CIELAB": {"L*": 80, "a*": 1, "b*": 1, "C*": 1}, "sunlight_absorbed_by_an_opaque_piece_percent": 42, "daylight_through_a_10_nm_film_percent": 17, "width_of_hyperbolic_range_eV": 0.0, "absorption_of_a_small_sphere_in_water_um2_per_um3": {"400 to 700 nm": 11, "700 to 1350 nm": 3.5}, "mean_interband_ε2_from_800_to_2500_nm": 38}, "structure": {"cell": {"a": 4.144, "c": 3.218}, "sites": [["V", "1a", 0, 0, 0], ["V", "2e", 0, 0.5, 0.5], ["Ga", "1c", 0.5, 0.5, 0]], "relaxed_in": "r²SCAN", "starting_structure": "a calculated one from the Alexandria database"}, "ground_state": {"method": "r²SCAN", "program": "dft", "energy_above_hull_meV_per_atom": 45, "magnetic_order": "antiferromagnetic"}, "notes_on_the_results": {"notes": ["The free electrons' plasma energy is 2.59 eV (2.3 across c and 3.1 along c). The plasmon is given for light polarised along c, where the crystal conducts best. That polarisation's ε₁ first rises through zero at 0.79 eV, but with an ε₂ of 42 that is too damped to count as a plasmon. The lowest zero that is sharp, or has little loss, is the plasmon at 18.66 eV.", "Up to 8 eV, the mean ε₂ of the transitions between bands has a local peak of 19 at 3.7 eV. For light polarised along c, the ε₂ of the transitions between bands is already over 1 at 0.3 eV, the lowest energy that is looked at, so no onset is given. A clear window, in which it stays under 1 just above the plasmon, is looked for only where the plasmon lies under 5 eV.", "At 633 nm, by axis, ε is 5.8 + 31i across c and −2.1 + 26i along c.", "The absorption of a small sphere of it in water has no strong, clear peak between 0.5 and 5 eV, but rises to 64 μm² per μm³ by 5 eV. The sphere's plasmon needs ε₁ near −3.5 and a small ε₂.", "From 1.74 eV to 2.50 eV, ε₁ is negative for one polarisation and positive for another, and that is the widest of several such stretches. But to count as hyperbolic it has to be larger in size than ε₂ in both, and no such range is 0.05 eV wide. Within that stretch it comes nearest at 2.36 eV, where ε is 2.7 + 27i across c and −1.9 + 20i along c.", "The remaining notes are on the crystal's structure and ground state.", "The crystal lies 45 meV per atom above another structure of this formula, one from our own calculations in space group Fm-3m.", "Another structure of this formula, one from the Materials Project in space group Pm-3n, lies 16 meV per atom below the crystal."]}, "run_times": {"this_property": ["r²SCAN single point with independent-particle optics (8 atoms, 1,960 k-points, 980-point k-mesh for the optics, 119 bands, k·p interpolation between the k-points, spin-polarised): 72 s on 16 vCPUs (Intel Xeon)."]}}